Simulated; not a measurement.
{"formula": "LaCeSi", "space_group": "I4/mmm", "property": "orbital make-up of the electronic states", "method": {"name": "r²SCAN, with Löwdin's projections of the states", "program": "our DFT code", "known_error": "In our tests on 61 crystals, our DFT code and VASP agreed within 0.05 eV on a centre and 1 point on a share nine times in ten, but another choice of orbitals often changes a share by 10 to 60% of itself, and typically moves a centre by 0.1 eV, or by 0.3 for an early metal's d and 0.7 for a metal's p."}, "notes": ["Our DFT code projects the states on free atoms' orbitals, made orthogonal by Löwdin's method, and our own script averages over energy, so counts and shares are approximate.", "A shell's centre is the mean energy of the middle 80% of its filled states, over all its element's atoms, and its marks are the means around their 10% and 90% points. Its count includes its share of the bonds, so a formally empty shell has one too.", "Energies are from the Fermi level, and states are counted down to −12 eV, or −17 for La 5d, Ce 5d and Si 3p. A shell may have gaps between its marks, so its centre is a mean and needn't be a level. Weight in a distant band can pull a mark far out, and the centre too.", "Densities of states are of both spins, and are converged to about 5%, except beside narrow peaks and in dips. Those at the Fermi level are averaged over about 0.1 eV, so beside a steep edge they take in its tail.", "The rest of the states lies in shells that aren't named, such as most elements' outer s, or in no orbital, as between the atoms. Most metals' empty p shells aren't projected on, so their neighbours' counts and shares take in part of that weight.", "The d shells of La and Ce are wide enough to take in part of the neighbours' states, so their weight in the filled states and at the Fermi level can be too high.", "The f shell of La is empty in the free atom, so its count is mixed in from other states, and its weight in the filled states and at the Fermi level depends much on the projection.", "These states are calculated without spin–orbit coupling, which would split Ce 4f.", "The remaining notes are on the crystal's structure and ground state.", "r²SCAN leaves the 4f electron of trivalent Ce at the Fermi level, which can make an insulator a metal. A partly filled 4f shell has several states in r²SCAN, and a calculation can end in one that is up to 0.1 eV per atom above the lowest.", "r²SCAN can give a metal moments that are too large, or that the real one lacks, and can choose the wrong order."], "caution": "The crystal's structure or ground state is in some doubt; see the notes after the results.", "values": {"filled_shells": {"La 5d": {"electrons_per_atom": 2.1, "centre_eV": -1.47, "lower_mark_eV": -5.1, "upper_mark_eV": -0.2}, "La 4f": {"electrons_per_atom": 0.1, "centre_eV": -1.12, "lower_mark_eV": -3.6, "upper_mark_eV": -0.2}, "Ce 5d": {"electrons_per_atom": 2.4, "centre_eV": -1.51, "lower_mark_eV": -4.9, "upper_mark_eV": -0.3}, "Ce 4f": {"electrons_per_atom": 1.1, "centre_eV": -0.51, "lower_mark_eV": -1.5, "upper_mark_eV": -0.1}, "Si 3p": {"electrons_per_atom": 2.9, "centre_eV": -1.62, "lower_mark_eV": -2.6, "upper_mark_eV": -0.7}}, "states_at_the_fermi_level_per_eV_per_atom": 1.12, "mean_states_per_eV_per_atom_in_ranges_from_the_fermi_level": {"−1.5 to 0 eV": 1.13, "−0.3 to 0 eV": 1.29, "0 to 0.3 eV": 1.35, "0 to 1.5 eV": 3.23}, "shares_at_the_fermi_level_percent": {"Ce 4f": 47, "Ce 5d": 24, "La 5d": 17, "Si 3p": 5, "La 4f": 2, "the rest": 5}, "states_at_the_fermi_level_per_eV_per_atom_of_its_element": {"La 5d": 0.56, "La 4f": 0.07, "Ce 5d": 0.82, "Ce 4f": 1.58, "Si 3p": 0.18}}, "structure": {"cell": {"a": 4.412, "c": 17.045}, "sites": [["La", "4e", 0, 0, 0.1803], ["Ce", "4c", 0, 0.5, 0], ["Si", "4e", 0, 0, 0.3707]], "relaxed_in": "r²SCAN", "starting_structure": "a calculated one from the Alexandria database"}, "ground_state": {"method": "r²SCAN", "program": "our DFT code", "energy_above_hull_meV_per_atom": 6, "magnetic_order": "ferromagnetic"}, "notes_on_the_results": {"notes": ["Within 1.5 eV of the Fermi level the density of states, per eV and atom and averaged over about 0.1 eV, is highest (5.07) at +1.00 eV. It stays above half of that from +0.48 to +1.48 eV. Within 1.5 eV of the Fermi level it is lowest (0.89) at −0.75 eV.", "The remaining notes are on the crystal's structure and ground state.", "The crystal lies 6 meV per atom above another structure of this formula, one built by analogy with a form of LaScSi, in space group Imm2."]}, "run_times": {"this_property": ["Our DFT code, r²SCAN single point with density of states (6 atoms, 8×8×8 k-mesh, 15×15×15 k-mesh for the density of states, spin-polarised): 34 s on 16 vCPUs (Intel Xeon)."]}}